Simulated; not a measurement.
{"formula": "K2LiGaF6", "space_group": "Fm-3m", "property": "point defect", "of": {"defect": "interstitial H"}, "method": {"name": "r²SCAN supercell at one k-point, searched from several starting structures in PBEsol, relaxed in VASP, given its energies by single points in our DFT code, corrected for its size, and set against HSE06's band edges", "program": "VASP 6.6.1 for the supercells' structures, with our DFT code for their energies, our DFT code for the band edges and the permittivity, and pydefect 0.10.1 for the correction", "known_error": "Hydrogen's levels were 0.07 eV from measured ones on average in eight semiconductors, though in wide gaps it came out deep where a shallow state is also seen; formation energies were 0.5 eV off for Schottky and Frenkel pairs, nearly all in halides, and a like calculation of neutral oxygen vacancies was 0.8 eV off. All those tests but the oxygen vacancies' had VASP's energies for the supercells, and not our DFT code's. The cells weren't relaxed again in our DFT code, which would usually change the energies only slightly."}, "notes": ["Charges from +1 to −1 were calculated, in a supercell of 60 atoms whose images lie 9.7 Å apart. There, at one mean-value k-point, away from Γ, VASP relaxed nine defect structures with PBEsol, and then, with r²SCAN, the best at each charge that the defect held. A relaxation stops, often at its first step in the second functional, once it is predicted to gain under 4 meV more in the first or 8 meV in the second, and that gain is counted. One that runs out of steps may have up to 50 meV left. The size correction (after Kumagai and Oba) uses a static permittivity of 7.3.", "Only its likeliest places were calculated, so a lower one may have been missed. Only the nearest neighbours are listed, so longer bonds may be left out. HSE06 often makes so wide a gap too narrow, by a few tenths of an eV or, in the widest, by over 2 eV, so levels may lie further from one edge or both than is given, and one just inside the true gap may be missed. The edges' error also passes into the formation energies of charged states, and of those with a shallow or localised carrier.", "The remaining notes are on the crystal's structure and ground state.", "The gap of a halide in r²SCAN is typically 25 to 35% too narrow, by our tests."], "structure": {"cell": {"a": 7.926}, "sites": [["K", "8c", 0.25, 0.25, 0.25], ["Li", "4a", 0, 0, 0], ["Ga", "4b", 0.5, 0.5, 0.5], ["F", "24e", 0.2604, 0, 0]], "relaxed_in": "r²SCAN", "starting_structure": "a calculated one from the Materials Project"}, "values": {"host_band_gap_eV": 9.03, "stable_charges": [1, -1], "transition_levels": [{"charges": "+1/-1", "above_valence_band_eV": 6.4, "below_conduction_band_eV": 2.62}], "formation_energy_with_fermi_level_at_valence_band_top_eV": {"+1": -3.14, "-1": 9.67}, "formation_energy_with_fermi_level_in_mid_gap_eV": 1.38, "growth_for_these_energies": {"favours_the_defect": "most", "chemical_potentials_from_elements_at_0_K_eV": {"H": -0.71}, "in_equilibrium_with": ["H₂ gas at 1000 K and 1 bar"]}}, "ground_state": {"method": "r²SCAN", "program": "our DFT code", "energy_above_hull_meV_per_atom": 0, "magnetic_order": "none"}, "notes_on_the_results": {"notes": ["Aligned by the mean electrostatic potential, HSE06's valence-band top lies 1.11 eV below r²SCAN's, and its conduction-band bottom 0.34 eV above r²SCAN's, whose gap is 7.58 eV with the supercell's settings. Unless it is said below, a deep level stays put while those edges move, so its depth changes by that edge's shift.", "The formation energies and levels are from single points in our DFT code with r²SCAN, at the same k-point, on the structures that VASP relaxed: the perfect cell's and the defect's at charges of +1, 0 and −1. The elements' energies are our DFT code's too, as the chemical potentials are. The structures, the spins and the orbitals that decide which states count are VASP's. So are r²SCAN's own gap and band edges above.", "The level (+1/−1) takes more than one electron at once (negative U), and there the charge 0 lies 1.01 eV higher.", "At a charge of +1, it has 2 F at 1.11 to 1.17 Å. At a charge of −1, it has 1 Ga at 1.54 Å and 2 K at 2.34 Å, and 2 F atoms have moved 0.7 Å away from it.", "With the Fermi level at the valence-band top, the formation energy is 4.28 eV at a charge of 0. By these runs that charge is never stable.", "H₂ is taken as no richer than at 1000 K and 1 bar, and all else is at 0 K. Steam and hydrogen's other gaseous compounds are counted only as solids at 0 K, so in a crystal that hydrogen reduces easily the true formation energy is higher. With the Fermi level less than 3.14 eV above the valence-band top its energy is below zero, so it would form until it had pushed the Fermi level back."]}, "run_times": {"this_property": ["Our DFT code, r²SCAN single point, 5 runs: from 4 s (10 atoms, 4×4×4 k-mesh) to 35 s (61 atoms, 1 k-point, spin-polarised) on 4 vCPUs (Intel Xeon), summing to 92 s.", "Our DFT code, HSE06 single point (10 atoms, 4×4×4 k-mesh): 14 s on 16 vCPUs (Intel Xeon).", "Our DFT code, r²SCAN single point with band energies (10 atoms, 5×5×5 k-mesh, bands at 4 k-points): 8 s on 4 vCPUs (Intel Xeon).", "Our DFT code, r²SCAN DFPT Γ-point phonons, permittivity and Born charges with their ground state (10 atoms, 4×4×4 k-mesh, further k-points of its own for the field's response): 56 s on 4 vCPUs (Intel Xeon).", "pydefect, finite-size charge corrections, 9 runs: 2 to 3 s each on 4 vCPUs (Intel Xeon), summing to 22 s.", "Its runs, timed or not, include those on the perfect crystal, and any on an element, but not those behind its hull of competing phases."]}}